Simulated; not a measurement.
{"formula": "La2NiRuO6", "space_group": "R-3", "property": "electric field gradients and quadrupole couplings", "method": {"name": "r²SCAN+U (U = 2.4 eV on Ni)", "program": "our DFT code", "known_error": "In our tests on 74 crystals, none a known magnet or with a U, 83 quadrupole couplings lay typically 10% from the measured ones, but small ones can be far off, and in four salts with nearly degenerate d orbitals Fe's Mössbauer splittings were mostly 1.6 to 3 times too large."}, "notes": ["The gradients are for atoms at rest. Vzz is the tensor's principal value of largest size. A coupling is the size of eQVzz/h, for the isotope's tabulated quadrupole moment Q (Stone, IAEA, INDC(NDS)-0833, 2021).", "The gradient at Ni is less sure than the known error says. In our repeats of gradients over 0.3 × 10²¹ V/m² that passed our other checks, our DFT code's and VASP's sizes differed by over a quarter at 17 of 48 sites of Ni and 12 of 44 of Ir, against 4% of all others.", "The gradients are those of the magnetic state, whose order, uneven filling of the orbitals or slight distortion can give a site a gradient or an asymmetry that the structure's symmetry forbids. Where it makes a site's atoms differ, the largest is given. An NQR line leaves out the hyperfine field of that order, which would split it.", "The remaining notes are on the crystal's structure and ground state.", "r²SCAN+U can choose the wrong magnetic order, or give one to a crystal that really has none.", "With a U, an order of the d orbitals can distort a crystal far more than it really does."], "caution": "The crystal's structure or ground state is in some doubt; see the notes after the results.", "values": {"sites": {"La": {"Vzz_1e21_V_per_m2": 9.45, "asymmetry": 0.02, "Vzz_axis": "along c", "isotope": "139La", "quadrupole_coupling_size_MHz": 47.1, "highest_NQR_line_MHz": 10.1}, "Ni": {"Vzz_1e21_V_per_m2": -0.23, "asymmetry": 0.22, "isotope": "61Ni", "quadrupole_coupling_size_MHz": 0.893, "highest_NQR_line_MHz": 0.45}, "Ru": {"Vzz_1e21_V_per_m2": -17.4, "asymmetry": 0.01, "isotope": "101Ru", "quadrupole_coupling_size_MHz": 194, "highest_NQR_line_MHz": 58.2}, "O": {"Vzz_1e21_V_per_m2": 6.74, "asymmetry": 0.19, "isotope": "17O", "quadrupole_coupling_size_MHz": 4.17, "highest_NQR_line_MHz": 1.24}}}, "structure": {"cell": {"a": 5.685, "c": 13.101}, "sites": [["La", "6c", 0, 0, 0.2512], ["Ni", "3a", 0, 0, 0], ["Ru", "3b", 0, 0, 0.5], ["O", "18f", 0.0038, 0.4223, 0.2484]], "relaxed_in": "r²SCAN+U (U = 2.4 eV on Ni)", "starting_structure": "a calculated one from the Alexandria database"}, "ground_state": {"method": "r²SCAN+U", "program": "our DFT code", "energy_above_hull_meV_per_atom": 10, "magnetic_order": "ferrimagnetic"}, "notes_on_the_results": {"notes": ["The remaining notes are on the crystal's structure and ground state.", "The crystal's relaxation began in space group C2/m with 10 atoms in the primitive cell, and didn't keep that symmetry, though it ended within 0.03 Å of some that it had lacked.", "The crystal lies 10 meV per atom above another structure of this formula, a measured one (COD 1530733) in space group P2_1/c.", "Against the structure on which the magnetic orders were first compared, the lowest one's relaxation strains the crystal by up to 3.3% and shifts atoms by up to 0.33 Å.", "The electrons with a U may settle in several states, and this is the lowest that a search found in this cell.", "The crystal has moments on Ru, which has no U, and in our tests on such compounds the gap in r²SCAN+U was typically a third of HSE06's.", "The ground state leaves out spin–orbit coupling, which is strong on Ru, and can change or remove the moments, and with them the order and any gap."]}, "run_times": {"this_property": ["Our DFT code, r²SCAN+U single point with electric field gradients (20 atoms, 192 k-points, spin-polarised): 90 s on 16 vCPUs (Intel Xeon)."]}}